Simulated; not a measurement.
{"material": "amorphous SiO₂/largely crystalline HfO₂ with an oxide layer of Bi, at 10.9×10¹⁴ cations/cm²", "family": "thinner and thicker dipole layers between amorphous silica and largely crystalline hafnia", "design": {"dopant": "Bi", "codopant": null, "share": 50, "cations": 12}, "added_cations_1e14_per_cm2": {"Bi": 10.88}, "method": "Learned potentials made this structure. NEP89 quenched the two films, and PET-MAD relaxed them, and then, with every mass set to 25 u, melted the middle of the stack at 5000 K, held it at 3200 K for 4.5 ps, cooled it to 1400 K in 9 ps and then to 100 K, and relaxed it. r²SCAN at 500 eV (PAW, Γ point, dipole correction) then relaxed it for up to 12 steps, towards 0.12 eV/Å. Atoms tagged 0 stayed where the potentials put them, and those tagged 2 moved as one body. The undoped stacks' and crystalline oxides' values were calculated beforehand in the DFT code, with the same PAW files. A threshold shift is the vacuum step of a blank, which is the same stack with a layer of HfO₂, less this stack's. The blank's layer has as many cations as this one. What HSE06 adds to the blank is taken from a blank with eight. No cell was tested for whether bonds still join the silica to the hafnia.", "check_against_measurements": "At this dose the method failed its check. With La, Al and Y, mean shifts from the blank were 0.37 V off, where predicting no shift gives 0.29, though the three came out in the measured order. From the stack with no layer, which wasn't the check's zero, they were 0.20 V off. The measured values were interpolated or scaled from other doses, and the other elements and quantities are unchecked at this one. No measured shift was compared for Bi.", "limits": "There is no silicon channel, gate metal or fixed charge, and the layer was put at the interface by hand. The potentials have no explicit long-range electrostatics. PET-MAD's energies favour large dipoles more than r²SCAN's do, so it probably exaggerates differences between layers. The slab's free faces can set its gap. The melt's height is fixed by an assumed volume for each oxide, which the added thickness mostly repeats.", "note": "This is one small glass. Its step scatters from glass to glass by 0.6 to 1.2 V, depending on the layer, so only the mean of many is a prediction. A state's shares are as the DFT code divides it among the atoms, and another division would give other shares.", "zero_of_the_shifts": "The blank only adds HfO₂ to HfO₂, which should shift nothing, yet its vacuum step lies 0.41 ± 0.05 V from that of the stack with no layer, for an unknown cause. So the zero of these shifts is unsure by about that much, and those from the blank were mostly more negative than the measured ones.", "threshold_shift_of_all_cells_V": {"mean": -0.987, "standard_error": 0.062, "cells": 127, "mean_from_the_stack_with_no_layer": -0.577}, "r2SCAN": {"vacuum_step_hafnia_less_silica_eV": -0.701, "slab_gap_eV": 2.732, "highest_filled_state_shares": {"O": 0.78, "Si": 0.01, "Hf": 0.01, "Bi": 0.2}, "lowest_empty_state_shares": {"O": 0.44, "Si": 0.03, "Hf": 0.0, "Bi": 0.52}, "threshold_shift_V": -0.971, "largest_force_left_eV_per_angstrom": 0.107, "dopants": {"Bi": {"effective_coordination_number": 3.7, "oxygen_bond_angstrom": 2.182, "share_of_its_oxygens_on_Si": 0.59, "share_of_its_oxygens_on_Hf": 0.32}}, "Si_O_Si_bridges": 38, "oxygens_on_one_Si": 20, "O_O_bonds": 0}, "structure_from_the_learned_potentials": {"cell_angstrom": [10.5, 10.5, 31.0], "elements": "O O O O O Si Si O Si Si Si Si O O O O O O Si O O O Si O Si Si O Si Si O O O O O O Si O O O O Si O O O O Si Si Si O O O Si Si Si O O O O O O O Si O O O Si O O Si Si O O Hf O O O Hf Hf O O O O Hf O O Hf O O Hf O Hf O O O Hf O O O O O Hf Hf O O O O O O O Hf O O O O O O O Hf Hf Hf Hf O O O O O Hf O O Hf Hf O O Hf Hf O O Hf Hf O Hf Hf O O Bi Bi O O Bi O Bi Bi Bi O O O O O O Bi O O O Bi O O O Bi Bi Bi O O Bi O", "tags": "000111011101001011000011101100111010001100010100101011000010011110001111122112112121112111222211122221122222211211121122211122222212112112111221111111111111111111111111111111", "positions_angstrom": [[0.65, 7.372, 8.481], [7.923, 1.244, 8.71], [8.606, 9.774, 5.696], [3.25, 4.381, 16.374], [3.01, 10.281, 10.644], [8.104, 6.441, 9.743], [7.054, 9.508, 6.139], [6.848, 5.978, 10.681], [8.264, 2.815, 9.068], [6.125, 4.5, 10.827], [3.577, 5.791, 7.072], [4.637, 7.849, 12.836], [9.646, 9.429, 8.004], [1.666, 3.479, 5.144], [9.339, 5.403, 9.968], [0.365, 2.667, 7.243], [0.918, 1.308, 11.137], [1.961, 3.416, 9.93], [6.63, 6.561, 6.875], [2.725, 1.775, 6.766], [2.504, 6.864, 6.472], [7.392, 6.573, 8.319], [5.296, 1.461, 13.53], [0.56, 9.3, 10.3], [10.34, 1.579, 16.695], [6.426, 0.661, 8.447], [5.509, 0.293, 9.725], [8.001, 3.405, 17.447], [10.016, 9.482, 6.436], [9.395, 3.806, 5.372], [9.736, 2.74, 9.746], [7.055, 3.418, 10.01], [4.813, 1.076, 12.027], [0.58, 0.2, 6.253], [4.894, 8.862, 11.555], [1.262, 1.297, 7.256], [8.175, 3.65, 7.685], [7.003, 2.709, 5.445], [9.441, 2.648, 17.596], [2.164, 5.779, 10.956], [0.353, 3.848, 6.096], [1.536, 0.612, 8.684], [5.041, 6.431, 7.163], [6.31, 4.098, 12.395], [3.737, 4.37, 6.326], [5.054, 8.778, 17.766], [5.783, 1.675, 5.755], [3.136, 2.977, 5.761], [8.067, 4.983, 17.819], [4.432, 2.27, 5.028], [6.92, 1.399, 13.698], [7.929, 3.869, 6.098], [2.948, 4.754, 9.963], [1.514, 0.12, 10.202], [6.676, 9.743, 7.712], [6.801, 7.912, 5.97], [5.627, 1.62, 7.389], [6.175, 0.134, 5.313], [4.452, 6.238, 12.588], [0.434, 5.36, 6.713], [0.163, 8.031, 6.019], [10.175, 8.489, 9.196], [8.9, 7.87, 10.018], [5.444, 10.34, 17.36], [5.133, 8.023, 16.322], [0.928, 6.899, 6.926], [2.892, 5.455, 8.503], [7.207, 5.324, 5.988], [4.595, 10.356, 10.982], [0.588, 2.833, 10.645], [4.537, 4.446, 10.337], [4.755, 0.196, 14.435], [10.28, 2.554, 20.741], [1.585, 0.123, 23.959], [10.329, 8.228, 25.97], [5.737, 5.955, 20.146], [6.879, 7.698, 20.629], [3.332, 1.539, 24.443], [1.384, 6.513, 20.345], [1.458, 1.27, 20.318], [6.834, 0.17, 25.914], [1.398, 3.779, 20.235], [10.33, 6.788, 24.446], [8.643, 1.196, 20.333], [3.507, 1.238, 22.056], [8.566, 5.124, 21.882], [5.081, 7.902, 24.156], [1.443, 9.002, 20.089], [1.503, 10.347, 21.762], [6.909, 9.185, 22.163], [5.082, 9.376, 25.544], [8.593, 5.374, 23.96], [3.332, 0.17, 25.916], [8.578, 7.9, 24.158], [3.083, 2.594, 20.526], [3.152, 9.24, 21.966], [10.31, 1.273, 22.327], [6.828, 8.228, 25.972], [5.081, 2.654, 24.152], [6.833, 5.419, 25.915], [5.082, 4.125, 25.543], [1.533, 5.174, 21.843], [8.472, 9.049, 20.171], [10.334, 5.419, 25.92], [3.332, 5.42, 25.918], [3.332, 8.23, 25.97], [8.593, 0.122, 23.96], [1.584, 5.372, 23.96], [10.334, 0.168, 25.918], [10.212, 7.732, 20.484], [8.606, 3.689, 20.378], [8.582, 2.651, 24.157], [3.375, 6.497, 22.157], [3.66, 8.579, 18.557], [5.09, 3.445, 20.379], [1.581, 7.901, 24.159], [5.911, 0.602, 20.12], [3.119, 7.778, 20.447], [3.33, 6.79, 24.445], [6.829, 6.79, 24.446], [1.582, 9.375, 25.545], [8.569, 6.473, 20.387], [6.829, 3.956, 22.152], [10.332, 3.977, 22.189], [5.086, 0.127, 23.959], [10.334, 2.978, 25.967], [8.582, 9.374, 25.545], [6.83, 2.98, 25.969], [1.585, 2.651, 24.156], [1.584, 4.124, 25.545], [8.56, 10.334, 21.873], [3.334, 2.979, 25.969], [6.812, 6.488, 22.357], [5.102, 5.052, 21.866], [6.831, 1.541, 24.444], [10.293, 6.53, 22.302], [7.456, 3.306, 15.889], [8.585, 4.124, 25.544], [5.107, 10.189, 21.847], [6.865, 1.268, 22.343], [6.934, 2.502, 20.683], [10.333, 1.538, 24.443], [5.083, 5.375, 23.958], [3.249, 3.998, 21.999], [8.47, 2.741, 14.137], [2.124, 9.987, 14.134], [10.287, 9.221, 21.985], [4.566, 2.825, 14.056], [6.286, 9.417, 15.202], [5.021, 8.456, 20.773], [5.276, 4.905, 14.018], [8.809, 6.752, 16.932], [7.35, 0.062, 18.579], [10.286, 0.152, 17.425], [0.756, 8.535, 14.903], [3.396, 5.73, 19.083], [2.12, 6.918, 16.744], [5.994, 7.965, 13.718], [2.552, 10.316, 16.11], [1.793, 5.067, 17.842], [3.259, 8.268, 13.624], [0.245, 3.764, 11.937], [9.643, 1.416, 15.208], [3.366, 2.17, 16.498], [1.262, 2.353, 16.577], [6.96, 2.62, 18.443], [6.44, 8.352, 18.594], [5.094, 4.68, 18.47], [1.407, 9.077, 17.533], [0.185, 5.814, 11.564], [10.163, 7.46, 18.347], [10.18, 5.761, 15.685], [1.474, 6.571, 14.83], [3.503, 2.794, 18.543]]}, "structure_after_r2SCAN": {"cell_angstrom": [10.5, 10.5, 31.0], "elements": "O O O O O Si Si O Si Si Si Si O O O O O O Si O O O Si O Si Si O Si Si O O O O O O Si O O O O Si O O O O Si Si Si O O O Si Si Si O O O O O O O Si O O O Si O O Si Si O O Hf O O O Hf Hf O O O O Hf O O Hf O O Hf O Hf O O O Hf O O O O O Hf Hf O O O O O O O Hf O O O O O O O Hf Hf Hf Hf O O O O O Hf O O Hf Hf O O Hf Hf O O Hf Hf O Hf Hf O O Bi Bi O O Bi O Bi Bi Bi O O O O O O Bi O O O Bi O O O Bi Bi Bi O O Bi O", "tags": "000111011101001011000011101100111010001100010100101011000010011110001111122112112121112111222211122221122222211211121122211122222212112112111221111111111111111111111111111111", "positions_angstrom": [[0.65, 7.372, 8.481], [7.923, 1.244, 8.71], [8.606, 9.774, 5.696], [3.698, 4.731, 16.151], [3.036, 10.395, 10.706], [8.11, 6.457, 9.745], [7.054, 9.508, 6.139], [6.855, 6.013, 10.688], [8.243, 2.827, 9.08], [6.121, 4.537, 10.864], [3.577, 5.791, 7.072], [4.659, 8.016, 12.956], [9.646, 9.429, 8.004], [1.666, 3.479, 5.144], [9.344, 5.419, 9.967], [0.365, 2.667, 7.243], [0.891, 1.326, 11.133], [1.952, 3.434, 9.939], [6.63, 6.561, 6.875], [2.725, 1.775, 6.766], [2.504, 6.864, 6.472], [7.392, 6.573, 8.319], [5.445, 1.65, 13.512], [0.604, 9.308, 10.292], [10.694, 2.031, 16.604], [6.426, 0.661, 8.447], [5.513, 0.312, 9.724], [8.339, 3.814, 17.436], [10.016, 9.482, 6.436], [9.395, 3.806, 5.372], [9.721, 2.762, 9.746], [7.043, 3.444, 10.025], [4.935, 1.223, 12.015], [0.58, 0.2, 6.253], [4.937, 8.988, 11.643], [1.262, 1.297, 7.256], [8.175, 3.65, 7.685], [7.003, 2.709, 5.445], [9.822, 3.14, 17.478], [2.157, 5.798, 10.959], [0.353, 3.848, 6.096], [1.536, 0.612, 8.684], [5.041, 6.431, 7.163], [6.255, 4.205, 12.436], [3.737, 4.37, 6.326], [5.436, 9.195, 17.82], [5.783, 1.675, 5.755], [3.136, 2.977, 5.761], [8.36, 5.389, 17.836], [4.432, 2.27, 5.028], [7.063, 1.654, 13.733], [7.929, 3.869, 6.098], [2.945, 4.772, 9.972], [1.536, 0.151, 10.216], [6.676, 9.743, 7.712], [6.801, 7.912, 5.97], [5.627, 1.62, 7.389], [6.175, 0.134, 5.313], [4.324, 6.416, 12.793], [0.434, 5.36, 6.713], [0.163, 8.031, 6.019], [10.195, 8.501, 9.201], [8.917, 7.885, 10.021], [5.87, 10.704, 17.294], [5.484, 8.311, 16.448], [0.928, 6.899, 6.926], [2.892, 5.455, 8.503], [7.207, 5.324, 5.988], [4.631, 10.462, 11.029], [0.573, 2.851, 10.643], [4.532, 4.502, 10.359], [4.956, 0.343, 14.394], [10.667, 3.029, 20.808], [1.974, 0.583, 24.007], [10.718, 8.688, 26.017], [6.105, 6.417, 20.191], [7.259, 8.176, 20.704], [3.721, 2.0, 24.49], [1.795, 6.989, 20.393], [1.844, 1.75, 20.37], [7.223, 0.63, 25.962], [1.773, 4.262, 20.288], [10.719, 7.248, 24.493], [9.033, 1.654, 20.372], [3.916, 1.707, 22.068], [8.942, 5.58, 21.933], [5.47, 8.363, 24.203], [1.808, 9.483, 20.137], [1.874, 10.814, 21.805], [7.297, 9.65, 22.222], [5.471, 9.836, 25.592], [8.982, 5.835, 24.007], [3.72, 0.631, 25.963], [8.967, 8.361, 24.205], [3.455, 3.074, 20.551], [3.522, 9.71, 22.019], [10.692, 1.732, 22.372], [7.217, 8.689, 26.02], [5.47, 3.114, 24.2], [7.222, 5.879, 25.962], [5.471, 4.586, 25.59], [1.918, 5.647, 21.888], [8.851, 9.518, 20.219], [10.723, 5.88, 25.967], [3.721, 5.881, 25.965], [3.721, 8.691, 26.018], [8.982, 0.583, 24.007], [1.973, 5.833, 24.008], [10.723, 0.629, 25.965], [10.606, 8.189, 20.546], [8.99, 4.15, 20.428], [8.971, 3.112, 24.205], [3.77, 6.953, 22.189], [4.041, 9.077, 18.618], [5.472, 3.901, 20.384], [1.97, 8.361, 24.206], [6.29, 1.054, 20.14], [3.495, 8.273, 20.489], [3.719, 7.251, 24.492], [7.218, 7.25, 24.493], [1.971, 9.836, 25.592], [8.947, 6.938, 20.442], [7.203, 4.406, 22.185], [10.715, 4.44, 22.249], [5.475, 0.587, 24.007], [10.723, 3.439, 26.014], [8.971, 9.835, 25.592], [7.219, 3.44, 26.016], [1.974, 3.112, 24.203], [1.973, 4.585, 25.592], [8.945, 10.8, 21.927], [3.723, 3.439, 26.016], [7.189, 6.938, 22.401], [5.482, 5.507, 21.928], [7.22, 2.002, 24.491], [10.681, 6.986, 22.337], [7.691, 3.675, 15.923], [8.974, 4.585, 25.592], [5.486, 10.658, 21.901], [7.251, 1.728, 22.376], [7.32, 2.954, 20.721], [10.722, 1.998, 24.49], [5.472, 5.836, 24.006], [3.638, 4.455, 22.029], [8.599, 3.049, 14.138], [2.406, 10.447, 14.241], [10.667, 9.676, 22.043], [4.616, 2.938, 14.094], [6.525, 9.606, 15.151], [5.4, 8.917, 20.851], [5.276, 5.073, 14.16], [9.048, 7.237, 17.072], [7.744, 0.494, 18.622], [10.685, 0.639, 17.407], [0.974, 9.081, 15.109], [3.798, 6.24, 18.967], [2.425, 7.282, 16.623], [6.04, 8.051, 13.802], [2.951, 10.701, 16.19], [2.283, 5.43, 17.732], [3.329, 8.598, 13.727], [0.237, 3.776, 11.943], [9.915, 1.812, 15.16], [3.747, 2.525, 16.532], [1.636, 2.743, 16.372], [7.371, 3.011, 18.482], [6.812, 8.798, 18.675], [5.539, 5.173, 18.529], [1.701, 9.486, 17.534], [0.184, 5.828, 11.571], [10.512, 7.9, 18.397], [10.289, 6.305, 15.694], [1.555, 7.085, 14.781], [3.761, 3.378, 18.534]]}, "run_times": ["melt and quench of 2 cells with the learned potential PET-MAD, 64 runs (174 atoms): 2,103 to 5,799 s each on 4 vCPUs (AMD EPYC, Intel Xeon).", "r²SCAN relaxation, 127 runs (174 atoms): 125 to 728 s each on 16 vCPUs (AMD EPYC, Intel Xeon).", "HSE06 single point, 4 runs (174 atoms): 515 to 901 s each on 16 vCPUs (AMD EPYC)."]}